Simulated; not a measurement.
{"formula": "NaDyPd6O8", "space_group": "Pm-3", "property": "dielectric response", "method": {"name": "r²SCAN perturbation theory, at 0 K", "program": "our DFT code", "known_error": "In our tests against measurements, in r²SCAN, electronic permittivities were typically 5% off (81 crystals); in oxides with 4f in the core, three electronic ones were within 7%."}, "notes": ["HSE06, or a U, can also open a gap in a crystal that is really a metal, and an insulator's response then doesn't apply to it.", "The remaining notes are on the crystal's structure and ground state.", "Dy is calculated as trivalent, with its 4f electrons held in the core, so their moment and levels are left out. Its PAW file is pslibrary's, regenerated with an added f projector that was set by agreement with VASP."], "caution": "Some of these results are doubtful; see the notes after them.", "structure": {"cell": {"a": 5.752}, "sites": [["Na", "1a", 0, 0, 0], ["Dy", "1b", 0.5, 0.5, 0.5], ["Pd", "6f", 0.2492, 0, 0.5], ["O", "8i", 0.2589, 0.2589, 0.2589]], "relaxed_in": "r²SCAN", "starting_structure": "a calculated one from the Open Quantum Materials Database"}, "values": {"static_permittivity": null, "electronic_permittivity": null, "ionic_permittivity": null, "refractive_index": null, "principal_refractive_indices": null, "birefringence": null, "reflectance_below_the_gap": null, "electronic_polarisability_Å3_per_formula_unit": null, "static_permittivity_tensor": null, "electronic_permittivity_tensor": null, "born_charges_e": null, "infrared_active_frequencies_cm-1": null, "permittivity_that_each_adds": null, "other_optical_frequencies_cm-1": null, "highest_polar_longitudinal_frequency_cm-1": null}, "ground_state": {"method": "r²SCAN", "program": "our DFT code", "energy_above_hull_meV_per_atom": 0, "magnetic_order_without_4f_moments": "none"}, "notes_on_the_results": {"notes": ["No permittivity is given. In r²SCAN the crystal has no gap, so it screens a steady field completely.", "The crystal has no gap in r²SCAN, and a separate run found one of 0.47 eV in HSE06.", "The remaining notes are on the crystal's structure and ground state.", "The ground state's bands, in r²SCAN, touch or overlap only slightly, and that functional can close a real gap."]}}